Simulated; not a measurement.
{"formula": "RuIr3O8", "space_group": "Immm", "property": "dilute substitutional solute", "of": {"solute": "Ge"}, "method": {"name": "r²SCAN supercell, relaxed in a fixed cell and corrected for its strain", "program": "dft", "known_error": "In pure non-magnetic metals, plain r²SCAN missed 22 measured heats of solution by 0.13 eV on average and up to 0.5, 32 changes of volume by 0.6 Å³ and up to 3.8, with transition metals' the worst, and 18 bindings with a vacancy by 0.07 eV and up to 0.2, and all three heats at saturation were 0.3 to 0.7 eV too high; no compound was checked; no magnet was checked in this functional."}, "notes": ["One atom of Ge took the place of one of Ru or Ir or O in a ferromagnetic supercell of 96 atoms that repeats every 11.0 Å, and the atoms were relaxed in the fixed cell. Each of six unlike sites was calculated.", "No site between the atoms was calculated. Each relaxation kept its starting symmetry, so a lower form with less would have been missed. Zero-point motion and the entropy of vibrations are left out.", "An element's sites are numbered in the order in which the structure lists them.", "The values leave out spin–orbit coupling.", "The remaining notes are on the crystal's structure and ground state.", "Without a U, r²SCAN can turn an insulating oxide or halide with moments into a metal.", "The magnetic orders were compared without spin–orbit coupling, which is strong on Ru, and can change which is lowest.", "r²SCAN can give a metal moments that are too large, or that the real one lacks, and can choose the wrong order."], "structure": {"cell": {"a": 6.301, "b": 6.342, "c": 6.346}, "sites": [["Ru", "2a", 0, 0, 0], ["Ir", "2b", 0, 0.5, 0.5], ["Ir", "4f", 0.2509, 0.5, 0], ["O", "4i", 0, 0, 0.3077], ["O", "4j", 0.5, 0, 0.3081], ["O", "8n", 0.2493, 0.1918, 0]], "relaxed_in": "r²SCAN", "starting_structure": "an ordered model of a disordered alloy, made by putting other elements into a structure from the Materials Project or the Crystallography Open Database and relaxing it with the learned potential PET-OMat"}, "values": {"replaces": "Ru", "heat_of_solution_from_its_element_eV": -2.86, "chemical_potential_of_the_replaced_atom_for_that_heat_from_its_element_eV": -1.47, "heat_of_solution_at_saturation_eV": 0.39, "change_of_volume_Å3_per_solute_atom": -3.1}, "ground_state": {"method": "r²SCAN", "program": "dft", "energy_above_hull_meV_per_atom": 0, "magnetic_order": "ferromagnetic"}, "notes_on_the_results": {"notes": ["Its heat of solution on Ru is −2.86 eV, counted from Ge (space group Fd-3m), so dissolving it gives off heat. That is for the growth of the host that favours the solute most, with a chemical potential, counted from the element at 0 K, of −1.47 eV for Ru, in equilibrium with O₂ gas at 1000 K and 1 bar and solid IrO₂ from the Materials Project. It would be −2.81 eV on Ir2, −2.80 eV on Ir1, 4.04 eV on O2, 4.62 eV on O3 and 4.63 eV on O1, in the growth that favours each. So those differences aren't site preferences. In a growth in which the host is poorest in Ru, the Ge prefers the site of Ru to that of Ir2 by 0.05 eV. In a growth in which the host is poorest in Ir, the Ge prefers the site of Ru to that of Ir2 by 0.03 eV. In a growth in which the host is poorest in O, the Ge prefers the site of Ru to that of Ir2 by 0.03 eV. At saturation the heat on Ru is 0.39 eV, with chemical potentials, counted from the elements at 0 K, of −2.61 eV for Ge and −0.82 eV for Ru, in equilibrium with solid IrO₂ from the Materials Project and solid GeO₂ from the Materials Project. The higher that is, the less dissolves.", "Relaxing moves the nearest atoms: 6 O by 0.06 Å inwards on average. By the cell's stress and the host's bulk modulus, each atom of Ge would shrink the crystal by 3.1 Å³, or 29% of a mean atom's volume. The Ge has next to no moment. It changes the crystal's net moment by −0.72 μB."]}, "run_times": {"this_property": ["Choice of a supercell: 3 s on 16 vCPUs (AMD EPYC).", "r²SCAN single point, 5 runs (spin-polarised): from 22 s (12 atoms, 1,536 k-points) to 6.5 min (96 atoms, 192 k-points) on 16 vCPUs (AMD EPYC), summing to 14 min.", "r²SCAN single point, 4 runs (96 atoms, 192 k-points, spin-polarised): 8.7 to 10 min each on 32 vCPUs (AMD EPYC), summing to 37 min.", "r²SCAN relaxation in a fixed cell, 12 runs (96 atoms, 3×3×3 k-mesh, spin-polarised): from 1.9 min (4 steps) to 7.2 min (7 steps) on 16 vCPUs (AMD EPYC), summing to 53 min.", "Together these used 38 vCPU-hours.", "Its runs, timed or not, include those on the perfect crystal, but not any shared ones behind its elements' energies and its competing phases."]}}